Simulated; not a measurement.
{"formula": "AgGaO2", "space_group": "R-3m", "property": "phonon spectrum", "method": {"name": "harmonic phonons by finite displacements in r²SCAN", "program": "The DFT code for the forces and phonopy 4.13 for the interpolation, with our own scripts for the force constants and sums", "known_error": "In our tests of r²SCAN on insulators without moments, the highest optical frequency at Γ, without any longitudinal shift, was typically 1.3% from the measured one (91 crystals) and the entropy at 298 K 1.2% (62), with nine in ten within about 6 and 4%, but one soft polar mode was 30% too low."}, "notes": ["The force constants are from frozen waves at 8 distinct wavevectors, on a superlattice that is at least 11 Å across.", "The LO–TO splitting is from Born charges and ε∞ found by perturbation theory with r²SCAN.", "The optical frequencies at Γ are without the shift of the longitudinal modes.", "The sums over the modes are given whether or not the crystal survives to each temperature, and leave out anharmonicity and thermal expansion.", "An instability between the calculated wavevectors could be missed, as could a weak one to a uniform strain.", "The Debye temperature is that of a Debye spectrum with the same mean frequency, and can lie far from the usual one, which rests on the sound waves.", "The dispersion's lines are in the reciprocal axes of the conventional cell, and run from Γ up to the wave that doubles the primitive cell. A point with * is interpolated, which is least sure for the lowest branches, and can make a real mode imaginary. At ζ = 0 the longitudinal modes have their shift for that direction.", "Wavevectors q are in the reciprocal axes of the conventional cell.", "The remaining notes are on the crystal's structure and ground state.", "r²SCAN puts Cu's and Ag's filled d levels too high, so such a compound's gap is typically 0.8 to 1.5 eV too narrow, and can close."], "structure": {"cell": {"a": 2.984, "c": 18.626}, "sites": [["Ag", "3a", 0, 0, 0], ["Ga", "3b", 0, 0, 0.5], ["O", "6c", 0, 0, 0.1128]], "relaxed_in": "r²SCAN", "starting_structure": "a calculated one from the Open Quantum Materials Database"}, "values": {"has_imaginary_modes": false, "highest_frequency_cm-1": 699, "optical_frequencies_at_gamma_cm-1": [81, 81, 292, 361, 361, 365, 365, 548, 670], "highest_longitudinal_frequency_at_gamma_cm-1": 687, "frequencies_at_zone_boundary_cm-1": {"q = (0, 0, 3/2)": [33, 33, 57, 57, 189, 207, 355, 355, 371, 371, 661, 699], "q = (1/2, 0, 1/2)": [82, 129, 160, 164, 185, 343, 350, 447, 459, 484, 599, 606], "q = (0, 1/2, 1)": [84, 120, 143, 181, 186, 334, 350, 443, 455, 480, 587, 629]}, "dispersion_cm-1": {"(ζ, 0, 0)": {"ζ = 0": [0, 0, 0, 81, 82, 292, 361, 361, 365, 514, 548, 670], "ζ = 3/8*": [78, 110, 121, 173, 207, 315, 344, 442, 450, 495, 591, 617], "ζ = 3/4": [69, 98, 134, 136, 219, 240, 346, 412, 418, 486, 569, 663], "ζ = 9/8*": [58, 69, 85, 119, 143, 242, 342, 385, 394, 441, 603, 684], "ζ = 3/2": [84, 120, 143, 181, 186, 334, 350, 443, 455, 480, 587, 629]}, "(ζ, ζ, 0)": {"ζ = 0": [0, 0, 0, 81, 82, 292, 361, 361, 365, 514, 548, 670], "ζ = 1/6*": [76, 80, 106, 168, 240, 251, 378, 397, 431, 526, 567, 632], "ζ = 1/4": [94, 119, 122, 185, 240, 303, 410, 418, 443, 523, 588, 603], "ζ = 1/3*": [109, 112, 151, 159, 287, 291, 411, 430, 444, 533, 578, 606], "ζ = 1/2": [84, 120, 143, 181, 186, 334, 350, 443, 455, 480, 587, 629]}, "(0, 0, ζ)": {"ζ = 0": [0, 0, 0, 81, 81, 292, 361, 361, 365, 365, 670, 687], "ζ = 3/8*": [9, 9, 52, 78, 78, 285, 359, 359, 366, 366, 668, 690], "ζ = 3/4*": [19, 19, 71, 71, 104, 267, 358, 358, 369, 369, 664, 695], "ζ = 9/8*": [28, 28, 62, 62, 152, 238, 356, 356, 371, 371, 662, 698], "ζ = 3/2": [33, 33, 57, 57, 189, 207, 355, 355, 371, 371, 661, 699]}}, "density_of_states": {"bin_width_cm-1": 40, "percent_of_modes": [0, 5, 13, 9, 8, 5, 3, 3, 6, 6, 11, 5, 6, 2, 7, 5, 3, 0]}, "mean_frequency_cm-1": 325, "mean_frequency_by_element_cm-1": {"Ag": 126, "Ga": 234, "O": 470}, "debye_temperature_of_the_mean_frequency_K": 623, "widest_gap_cm-1": 14, "branch_groups": [{"branches": 10, "range_cm-1": [0, 534], "kinetic_energy_percent": {"O": 41, "Ag": 30, "Ga": 30}}, {"branches": 2, "range_cm-1": [548, 699], "kinetic_energy_percent": {"O": 96}}], "zero_point_energy_meV_per_atom": 60.4, "vibrational_free_energy_meV_per_atom": {"50 K": 60, "100 K": 58, "200 K": 47, "298 K": 28, "600 K": -67, "1000 K": -248}, "vibrational_entropy_J_per_K_mol_atoms": {"50 K": 1.9, "100 K": 6.2, "200 K": 14.8, "298 K": 22.0, "600 K": 37.3, "1000 K": 49.5}, "isochoric_heat_capacity_J_per_K_mol_atoms": {"50 K": 4.0, "100 K": 8.9, "200 K": 16.0, "298 K": 19.8, "600 K": 23.4, "1000 K": 24.4}, "isochoric_specific_heat_at_298_K_J_per_g_K": 0.377, "mean_on_site_force_constant_N_per_m": {"Ag": 142, "Ga": 269, "O": 222}, "rms_displacement_along_one_axis_at_298_K_Å": {"Ag": 0.088, "Ga": 0.066, "O": 0.073}, "rms_displacement_along_one_axis_at_0_K_Å": {"Ag": 0.039, "Ga": 0.036, "O": 0.051}, "rms_displacement_by_axis_at_298_K_Å": {"Ag": {"c": 0.067, "perpendicular to c": 0.096}, "Ga": {"c": 0.074, "perpendicular to c": 0.062}, "O": {"c": 0.07, "perpendicular to c": 0.074}}}, "measured": ["Measured: highest zone-centre phonon 674 cm⁻¹ (3-layer polytype, powder, Raman)."], "ground_state": {"method": "r²SCAN", "program": "dft", "energy_above_hull_meV_per_atom": 0, "magnetic_order": "none"}, "notes_on_the_results": {"notes": ["The zone's boundary is listed only where a wave doubles the cell. The softest mode there has 70% of its kinetic energy on Ga and 30% on O, and moves the atoms mostly perpendicular to c."]}, "run_times": {"this_property": ["r²SCAN single point, 19 runs: from 8 s (4 atoms, 512 k-points) to 24 s (8 atoms, 256 k-points) on 4 vCPUs (AMD EPYC), summing to 5.8 min.", "r²SCAN single point, 15 runs (16 atoms, 128 k-points): 9 to 20 s each on 16 vCPUs (AMD EPYC), summing to 3.7 min.", "r²SCAN DFPT permittivity and Born charges with their ground state (4 atoms, 432 k-points, further k-points of its own for the field's response): 16 s on 4 vCPUs (AMD EPYC).", "phonopy, phonon spectrum and thermal properties from given force constants (4 atoms): 2 s on 4 vCPUs (AMD EPYC).", "phonopy, phonon density of states from given force constants (4 atoms): 2 s on 4 vCPUs (AMD EPYC).", "phonopy, phonon dispersion from given force constants (4 atoms): 2 s on 4 vCPUs (AMD EPYC).", "Together these used 83 vCPU-minutes."]}}